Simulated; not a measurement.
{"formula": "La2MgTiO6", "space_group": "P2_1/c", "property": "the electronic and static permittivities, Born charges and optical vibrations at Γ", "method": {"name": "the dielectric response, starting from the crystal as relaxed in r²SCAN", "program": "our DFT code", "run_in": "r²SCAN", "as_run": ["Our DFT code calculated the response to a field and the vibrations at Γ by perturbation theory in r²SCAN, for the relaxed crystal."], "by_quantity": ["birefringence: r²SCAN, of the electrons alone, at long wavelengths; in size", "refractive index: r²SCAN, of the electrons alone, at long wavelengths"], "in_general": "Perturbation theory gives the electronic permittivity and, except in most magnets, the Born charges. Where it can't take the ground state's functional, another stands in. Harmonic vibrations give the ions' part. Against measurements, r²SCAN's electronic permittivity was typically 5% off (HSE06's 2%), at worst 31% high or 66% low, and the top frequency 3%. Across 120 crystals, r²SCAN's static permittivity was typically 4% off below 20, and 21% above. Our DFT code gives the electrons' response and force constants. A repeat uses VASP. Our own scripts take slopes where runs give only forces or Berry phases, impose symmetry and sum rules, find the modes, and apply Gonze and Lee's formulas."}, "notes": ["Our DFT code calculated the response to a field and the vibrations at Γ by perturbation theory in r²SCAN, for the relaxed crystal."], "values": {"electronic_permittivity": 4.81, "static_permittivity": 32.0, "refractive_index": 2.193, "birefringence": 0.033, "lowest_optical_vibration_at_Γ_in_cm⁻¹": 86, "highest_vibration_at_Γ_without_the_longitudinal_shift_in_cm⁻¹": 711, "highest_vibration_at_Γ_with_the_longitudinal_shift_in_cm⁻¹": 711}, "structure": {"cell": {"a": 5.558, "b": 5.588, "c": 9.624, "beta": 125.19}, "sites": [["La", "4e", 0.2562, 0.0323, 0.7495], ["Mg", "2a", 0, 0, 0], ["Ti", "2d", 0.5, 0, 0.5], ["O", "4e", 0.1795, 0.0172, 0.257], ["O", "4e", 0.2632, 0.7084, 0.0403], ["O", "4e", 0.3342, 0.221, 0.042]], "relaxed_in": "r²SCAN", "starting_structure": "a measured one from the Crystallography Open Database"}, "notes_on_the_results": {"notes": ["Electronic permittivity ε∞, with the ions held: 4.78 along b, and from 4.75 to 4.90 in the plane of a and c, with a mean of 4.81. Well below the gap and above the vibrations, the mean gives a refractive index of 2.193, and the birefringence is 0.033.", "Born charges in e, as means over directions: La +4.27, Mg +2.43, Ti +5.09, O1 −2.69 (principal values −3.42, −2.57 and −2.06), O2 −2.66 (principal values −3.32, −2.37 and −2.28), O3 −2.68 (principal values −3.50, −2.38 and −2.17).", "Static permittivity, with the ions free and the cell held: 33.4 along b, and from 30.3 to 32.3 in the plane of a and c, with a mean of 32.0. Of the 27.2 that the ions add to the mean, 6.55 comes from the vibration at 157 cm⁻¹ (kinetic energy 50% O, 35% La and 11% Ti), 5.70 from that at 159 cm⁻¹ (56% O and 31% La) and 5.40 from that at 169 cm⁻¹ (51% O, 32% La and 12% Ti). The lowest vibration that adds 0.1 or more is at 98 cm⁻¹ (89% La), and adds 0.31. The polar vibrations' mean frequency, weighted by what each adds and taken over inverse squares, is 184 cm⁻¹.", "Optical vibrations at Γ, without the longitudinal shift, run from 86 to 711 cm⁻¹, and number 57. The lowest one's kinetic energy is 87% La and 13% O, and the highest one's 100% O. With the field that a long polar wave brings, the polar vibrations reach 682 cm⁻¹ at most, so the highest frequency is still the 711 of one that isn't polar."]}, "run_times": {"this_calculation": ["Our DFT code, r²SCAN DFPT Γ-point phonons, permittivity and Born charges with their ground state (20 atoms, 36 k-points, 144-point k-mesh for the field's response in a reduced basis): 13 min on 16 vCPUs (Intel Xeon)."]}}